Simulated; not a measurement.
{"formula": "LaHBr2", "space_group": "P6_3/mmc", "property": "dielectric response", "method": {"name": "r²SCAN perturbation theory for the field, and r²SCAN+rVV10 finite displacements for the vibrations, at 0 K", "program": "dft", "known_error": "In our tests against measurements, in r²SCAN, electronic permittivities of main-group and closed-shell compounds were typically 4% too high (65 crystals), and static ones under 20 were 4% off (85, mostly measured at room temperature)."}, "notes": ["The indices and the reflectance, at normal incidence, hold well below the gap and above the vibrations, and the polarisability is by Clausius and Mossotti's relation. A single permittivity is a mean over directions, and the single index and the reflectance follow from the mean electronic permittivity. The principal indices are listed lowest first, and the birefringence is their spread.", "Tensors have x along a and y in the plane of a and b, and a Born tensor is that of the atom at its site's listed position, with a row for each direction of the field.", "The listed frequencies are harmonic, at Γ and transverse, with each degenerate set given once. Stability away from Γ wasn't calculated.", "The remaining notes are on the crystal's structure and ground state.", "The gap of a halide in r²SCAN+rVV10 is typically 25 to 35% too narrow, by our tests."], "caution": "Some of these results are doubtful; see the notes after them.", "structure": {"cell": {"a": 4.096, "c": 13.96}, "sites": [["La", "2b", 0, 0, 0.25], ["H", "2c", "1/3", "2/3", 0.25], ["Br", "4f", "1/3", "2/3", 0.6103]], "relaxed_in": "r²SCAN+rVV10", "starting_structure": "a calculated one from the Materials Project"}, "values": {"static_permittivity": 7.03, "electronic_permittivity": 4.07, "ionic_permittivity": 2.96, "refractive_index": 2.02, "principal_refractive_indices": [1.861, 2.091, 2.091], "birefringence": 0.23, "reflectance_below_the_gap": 0.114, "electronic_polarisability_Å3_per_formula_unit": 12.2, "static_permittivity_tensor": [[8.45, 0, 0], [0, 8.45, 0], [0, 0, 4.19]], "electronic_permittivity_tensor": [[4.37, 0, 0], [0, 4.37, 0], [0, 0, 3.46]], "born_charges_e": [{"site": "La", "mean": 3.31, "tensor": [[3.91, 0, 0], [0, 3.91, 0], [0, 0, 2.09]]}, {"site": "H", "mean": -1.04, "tensor": [[-1.4, 0, 0], [0, -1.4, 0], [0, 0, -0.32]]}, {"site": "Br", "mean": -1.13, "tensor": [[-1.25, 0, 0], [0, -1.25, 0], [0, 0, -0.89]]}], "infrared_active_frequencies_cm-1": [131, 184, 760, 1019], "permittivity_that_each_adds": [2.1, 0.21, 0.03, 0.62], "other_optical_frequencies_cm-1": [19, 37, 93, 97, 132, 141, 149, 202, 770, 1019], "highest_polar_longitudinal_frequency_cm-1": 1124}, "ground_state": {"method": "r²SCAN+rVV10", "program": "dft", "energy_above_hull_meV_per_atom": 0, "magnetic_order": "none"}, "notes_on_the_results": {"notes": ["Of the 2.96 that the ions add to the mean permittivity, 2.10 comes from the vibration at 131 cm⁻¹ (kinetic energy 53% La and 47% Br) and 0.62 from that at 1019 cm⁻¹ (100% H). The polar vibrations' mean frequency, weighted by what each adds and taken over inverse squares, is 151 cm⁻¹.", "The lowest optical vibration's kinetic energy is 51% Br and 48% La, and the highest one's 100% H.", "The lowest frequency is too near zero to tell whether the crystal would distort, since for such a vibration a real one under 20 cm⁻¹ can't be told from an imaginary one.", "The structure's symmetry forbids piezoelectricity."]}, "run_times": {"this_property": ["r²SCAN+rVV10 finite-difference Γ-point phonons with their ground state (8 atoms, 72 k-points): 43 s on 4 vCPUs (Intel Xeon 6975P-C).", "r²SCAN DFPT permittivity and Born charges with their ground state (8 atoms, 72 k-points, further k-points of its own for the field's response): 17 s on 4 vCPUs (Intel Xeon Platinum 8488C).", "Together these used 4.0 vCPU-minutes."]}}